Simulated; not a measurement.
{"formula": "CdTe", "space_group": "R-3m", "property": "relaxed structure and formation energy", "method": {"name": "r²SCAN+rVV10", "program": "dft", "known_error": "On layered crystals in our tests, it missed measured formation enthalpies by 0.08 eV per atom and volumes by 1.9% on average. Its competing phases and elements may have used any of our builds. Put on one zero, their energies agreed within 0.13 meV per atom in nine of ten, but about one magnetic run in fifty ended in another state."}, "notes": ["A learned potential took the relaxation's first steps, and DFT finished it. No distortion of lower symmetry was looked for, except any that an order of spins or orbitals brings, so the crystal may be unstable against one.", "The values with spin–orbit coupling rest on a further run, with no atom moved. All the others leave it out.", "The hull is built from a list of measured and predicted phases of these elements, in the same method. Most of those were relaxed by a learned potential and then loosely by DFT, which in a few left the potential's cell as it was.", "The formation energy is relative to hcp Cd and trigonal Te.", "The gap in r²SCAN+rVV10 is typically 20 to 30% too narrow, by our tests.", "With spin–orbit coupling a gap in r²SCAN+rVV10 is usually too narrow, so it needn't be nearer the real one than the gap without."], "caution": "Some of these results are doubtful; see the notes after them.", "values": {"formation_energy_eV_per_atom": -0.398, "energy_above_hull_meV_per_atom": 118, "cohesive_energy_eV_per_atom": 2.32, "band_gap_eV": 1.28, "gap_is_direct": false, "least_direct_gap_eV": 1.36, "density_g_per_cm3": 5.41, "volume_Å3_per_atom": 36.85, "magnetic_order": "none", "formation_energy_with_spin_orbit_eV_per_atom": -0.391, "band_gap_with_spin_orbit_eV": 1.09, "least_direct_gap_with_spin_orbit_eV": 1.09, "dimensions_of_bonding": 2, "is_polar": false, "nearest_neighbours_Å": {"Cd–Te": 2.83}, "neighbours": {"Cd": "4 Te (3 at 2.83 and 1 at 3.01 Å) and 3 Cd at 3.35 Å [CdTe₄ tetrahedron]", "Te": "4 Cd (3 at 2.83 and 1 at 3.01 Å)"}, "lowest_mixture_of_other_formulas": [{"formula": "CdTe2", "space_group": "Pa-3", "share_of_atoms": 0.75, "formation_energy_eV_per_atom": -0.306, "structure_is_by_analogy": true}, {"formula": "Cd", "share_of_atoms": 0.25}], "energy_above_that_mixture_meV_per_atom": -169}, "measured": ["Measured on CdTe (phase not stated): band gap 1.5 eV (unstressed).", "Measured on CdTe (F-43m): band gap 1.5 eV (bulk).", "Measured on CdTe (cubic, F-43m): band gap 1.45 eV.", "Measured on CdTe (F-43m): band gap 1.56 eV (0 K).", "Measured on CdTe (zinc blende, F-43m): band gap 1.5 eV.", "Measured on CdTe (sphalerite, F-43m): band gap 1.5 eV (at Γ).", "Measured on CdTe (F-43m): cohesive energy 99 kcal/mol, or 2.15 eV per atom.", "Measured on CdTe (F-43m): cohesive energy 99 kcal/mol.", "Measured on CdTe (zincblende, F-43m): cohesive energy 2.08 eV per atom.", "Measured on CdTe (zincblende, F-43m): density 5.87 g/cm³.", "Measured on CdTe (F-43m): density 5.86 g/cm³ (300 K).", "Measured on CdTe (cubic, F-43m): density 5.87 g/cm³ (300 K).", "Measured on CdTe (zincblende, F-43m): formation enthalpy -22.1 kcal/mol.", "Measured on CdTe (F-43m): formation enthalpy -92.5 kJ/mol (single crystal, 298 K).", "Measured on CdTe (F-43m): volume 34.01 Å³/atom (diffraction)."], "structure": {"cell": {"a": 4.608, "c": 24.044}, "sites": [["Cd", "6c", 0, 0, 0.2091], ["Te", "6c", 0, 0, 0.084]], "relaxed_in": "r²SCAN+rVV10", "before_relaxation": {"source": "a calculated one from the Alexandria database", "space_group": "R-3m", "cell": {"a": 4.678, "c": 24.926}, "sites": [["Cd", "6c", 0, 0, 0.2085], ["Te", "6c", 0, 0, 0.0862]]}}, "notes_on_the_results": {"notes": ["In a separate calculation of its elastic constants at 0 K, a strain lowered the structure's energy, so it came out mechanically unstable. These values are for it undistorted.", "Through its 4 Te, Cd shares edges with 3 Cd, and corners with 6 Cd (Cd–Te–Cd 109°).", "The strongest bonds, judged by their lengths, form layers, and the shortest contact between those is Te–Te at 4.04 Å.", "The crystal lies 118 meV per atom above another structure of this formula, a measured one (COD 9008840) in space group F-43m. That structure has a formation energy of −0.517 eV per atom and 34.7 Å³ per atom, and is listed with 2 atoms in its primitive cell. On its own mesh of k-points, that structure's gap is 1.2 eV in r²SCAN+rVV10.", "No moments survive from a start with parallel spins.", "The band gap is indirect, from Γ to the zone-boundary point k = (0, 0, 1.5). The least direct gap lies at the zone-boundary point k = (0, 0, 1.5). Here k is in the reciprocal axes of the conventional cell."]}, "run_times": {"relaxation_and_ground_state": ["The learned potential PET-MAD, first guess at the structure, which DFT may not use (4 atoms): 7 s on 4 vCPUs (AMD EPYC).", "r²SCAN+rVV10 single point, 2 runs (4 atoms): 6 s (64 k-points, spin-polarised) and 6 s (49 k-points) on 4 vCPUs (Intel Xeon).", "r²SCAN+rVV10 relaxation, 2 runs (4 atoms): 9 s (64 k-points, 6 steps) and 14 s (256 k-points, 5 steps) on 4 vCPUs (Intel Xeon).", "r²SCAN+rVV10 single point with band energies, 2 runs (4 atoms, 64 k-points): 6 s (bands at 6 k-points) and 8 s (bands at 48 k-points) on 4 vCPUs (Intel Xeon).", "r²SCAN+rVV10+SOC single point with band energies (4 atoms, 49 k-points, bands at 7 k-points): 10 s on 4 vCPUs (Intel Xeon).", "r²SCAN+rVV10+SOC single point with band energies (4 atoms, 49 k-points, with a search for the band edges over many further k-points): 8 s on 16 vCPUs (Intel Xeon).", "Together these used 6.5 vCPU-minutes."]}}